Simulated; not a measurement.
{"formula": "K2Te3", "space_group": "Pnma", "property": "point defect", "of": {"defect": "As on Te's site", "site": ["Te", "4c", 0.3767, 0.25, 0.1882]}, "method": {"name": "HSE06 supercell at one k-point, with the atoms held where r²SCAN+rVV10 left them after a search in PBEsol, and corrected for its size", "program": "VASP 6.6.1, with our DFT code for the band gap and the permittivities, our DFT code for the search for higher spins, and pydefect 0.10.1 for the correction"}, "notes": ["Only the nearest neighbours are listed, so longer bonds may be left out.", "The remaining notes are on the crystal's structure and ground state.", "Without spin–orbit coupling, a narrow gap in r²SCAN+rVV10 of a compound of Sb, Te, Hg or Tl can be too wide as well as too narrow."], "caution": "Some of these results are doubtful; see the notes after them.", "structure": {"cell": {"a": 15.983, "b": 10.077, "c": 4.569}, "sites": [["K", "8d", 0.1232, 0.0296, 0.2199], ["Te", "4c", 0.0169, 0.25, 0.696], ["Te", "4c", 0.2392, 0.25, 0.7915], ["Te", "4c", 0.3767, 0.25, 0.1882]], "relaxed_in": "r²SCAN+rVV10", "starting_structure": "a measured one from the Crystallography Open Database"}, "values": {"host_band_gap_eV": 1.26, "stable_charges": null, "transition_levels": [{"charges": "0/-1", "above_valence_band_eV": 0.95, "below_conduction_band_eV": 0.31}]}, "ground_state": {"method": "r²SCAN+rVV10", "program": "our DFT code", "energy_above_hull_meV_per_atom": 0, "magnetic_order": "none"}, "notes_on_the_results": {"notes": ["Charges from +1 to −1 were calculated, in a supercell of 60 atoms whose images lie 10.1 Å apart. There, at one mean-value k-point, away from Γ, VASP relaxed eleven defect structures with PBEsol, and then, with r²SCAN+rVV10, the best at each charge that the defect held. A relaxation stops, often at its first step in the second functional, once it is predicted to gain under 4 meV more in the first or 8 meV in the second, and that gain is counted. One that runs out of steps may have up to 50 meV left. The size correction (after Kumagai and Oba) uses a static permittivity of 5 to 20 by axis. Of three sites it is on the one that is lowest at a charge of −1, by 0.29 and 0.30 eV in PBEsol. Its other charges were started only there, and on another site its levels may differ.", "VASP then ran HSE06 on three of the defect's structures and on the perfect cell, with the atoms held. Those are the states that were stable in r²SCAN or might become so, and the hybrid hasn't tested any other charge. The valence-band top is the perfect cell's highest level, moved by r²SCAN's step from its k-point to the true top, and the gap of 1.3 eV is HSE06's by our DFT code. These values leave out spin–orbit coupling, which narrows the ground state's gap by 0.02 eV.", "The level (0/−1) lies 0.95 eV above the valence-band top and 0.31 eV below the conduction-band bottom. It isn't known whether the defect can turn positive.", "Counting from the valence-band top, the study from r²SCAN+rVV10's energies, in the same gap, has (+1/0) at 0.13 eV; (0/−1) at 0.93 eV. Not all of that study's levels are settled.", "At a charge of −1, it has 2 Te at 2.71 Å, where Te had 2 Te at 2.85 Å. At a charge of 0, with one unpaired electron and 60% of the atoms' spin on one As, it has 2 Te at 2.62 Å, where Te had 2 Te at 2.85 Å.", "Where a closed shell's last filled and first empty orbitals lay close in energy and were at least partly localised, our DFT code relaxed it in r²SCAN+rVV10 both without spin and as a triplet. For the charge of +1, where they lay 0.20 eV apart, the triplet puts a hole into the valence band, and so isn't counted as a state of the defect; its total energy is 0.04 eV higher than the closed shell's. With the true, wider gap the defect might hold such a triplet, so the spin at +1 is unsure in r²SCAN+rVV10. For the charge of −1, where they lay 0.50 eV apart, the triplet lies 0.55 eV higher than the closed shell once the spread carriers have moved with the band edges (0.38 eV higher before). Our DFT code then ran HSE06 on both spins, each held at its own structure in r²SCAN+rVV10. In HSE06 the triplet at +1 puts a carrier into a band. At the closed shell's structure instead, the triplet puts a carrier into a band. In HSE06 the triplet at −1 is 0.50 eV higher than the closed shell. At the closed shell's structure instead, the triplet puts a carrier into a band. No state with opposed spins and no net moment was sought.", "With two or more holes, this defect may have a lower structure than the search found, since the atoms around it can then bond or move in more ways than were tried. So the values that this is likeliest to change aren't given, and the others are for the structures that were found.", "The remaining notes are on the crystal's structure and ground state.", "Learned potentials relaxed some other structures of this formula and put them higher, and DFT didn't calculate them, so one may still be lower."], "on_the_method": {"known_error": "Only two deep acceptors' levels were checked, which were 0.06 and 0.13 eV deeper than measured."}}, "run_times": {"this_property": ["Our DFT code, r²SCAN single point, 2 runs (20 atoms): 26 s (60 k-points) and 32 s (16 k-points) on 4 vCPUs.", "Our DFT code, r²SCAN single point with band energies, 2 runs (20 atoms, 36 k-points): 34 s (bands at 26 k-points) and 93 s (bands at 73 k-points) on 4 vCPUs (Intel Xeon 6975P-C).", "Our DFT code, HSE06 single point with band energies (20 atoms, 20 k-points, bands at 4 k-points): 6.3 min on 32 vCPUs (Intel Xeon).", "Our DFT code, r²SCAN single point with band energies (20 atoms, 32 k-points, bands at 4 k-points): 49 s on 4 vCPUs (Intel Xeon Platinum 8488C).", "Our DFT code, r²SCAN DFPT Γ-point phonons, permittivity and Born charges with their ground state (20 atoms, 36 k-points, 312-point k-mesh for the density and further k-points of its own for the field's response): 23 s on one H100 GPU.", "pydefect, finite-size charge corrections, 18 runs: 2 to 4 s each on 4 vCPUs (AMD EPYC), summing to 57 s.", "Our DFT code, r²SCAN+rVV10 relaxation of a supercell's atoms, to compare its spins, 4 runs (60 atoms, 1 k-point): from 75 s (2 steps) to 17 min (spin-polarised, 10 steps) on 4 vCPUs (Intel Xeon), summing to 24 min.", "Our DFT code, HSE06 single point of a supercell, to compare its spins, 6 runs (60 atoms, 1 k-point): from 96 s to 6.0 min (spin-polarised) on 4 vCPUs (Intel Xeon), summing to 22 min.", "Its runs, timed or not, include those on the perfect crystal, and the semilocal search for the defect's structures."]}}